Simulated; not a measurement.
{"formula": "K3CaNp2O9", "space_group": "P3m1", "property": "Bader charges", "method": {"name": "r²SCAN+U (U = 1 eV on Np), with Bader's analysis of the density", "program": "our DFT code", "known_error": "In our tests on over 100 crystals, our DFT code's and VASP's mean charges of an element differed by 0.01 e in the median, and by about 0.3 e at most, in perchlorates, where our DFT code's match a calculation with all the electrons."}, "notes": ["Sites are numbered by element in the order of the structure's list, and are given only where an element's atoms differ by 0.05 e or more.", "A Bader charge is not an oxidation state: in a salt it's usually smaller, and in an alloy it also counts how the atoms share the space.", "Our own script averages the atoms' charges, and gives any maximum of the density on a bond between two like atoms of a non-metal or metalloid to those atoms.", "The values leave out spin–orbit coupling.", "The remaining notes are on the crystal's structure and ground state.", "The ground state's moments on neptunium are the spins alone, without the orbital moments that spin–orbit coupling brings. The real moments on neptunium, and their order, may be quite different, or they may vanish.", "With spin–orbit coupling a gap in r²SCAN+U is usually too narrow, so it needn't be nearer the real one than the gap without.", "r²SCAN+U can choose the wrong magnetic order, or give one to a crystal that really has none.", "With a U, an order of the f orbitals can distort a crystal far more than it really does."], "caution": "The crystal's structure or ground state is in some doubt; see the notes after the results.", "structure": {"cell": {"a": 6.037, "c": 7.416}, "sites": [["K", "1a", 0, 0, 0], ["K", "1b", "1/3", "2/3", 0.3362], ["K", "1c", "2/3", "1/3", 0.6483], ["Ca", "1a", 0, 0, 0.4923], ["Np", "1b", "1/3", "2/3", 0.8301], ["Np", "1c", "2/3", "1/3", 0.1616], ["O", "3d", 0.1798, 0.8202, 0.6796], ["O", "3d", 0.4961, 0.5039, 0.9909], ["O", "3d", 0.822, 0.178, 0.3114]], "relaxed_in": "r²SCAN+U (U = 1 eV on Np)", "starting_structure": "a calculated one from the Alexandria database"}, "values": {"mean_charges_e": {"K": 0.86, "Ca": 1.61, "Np": 2.87, "O": -1.1}, "charges_of_unlike_sites_e": {"Np1": 2.93, "Np2": 2.81, "O1": -1.07, "O2": -1.1, "O3": -1.14}, "mean_basin_volumes_Å3": {"K": 18.6, "Ca": 11.6, "Np": 13.6, "O": 15.5}}, "ground_state": {"method": "r²SCAN+U", "program": "our DFT code", "energy_above_hull_meV_per_atom": 59, "magnetic_order": "ferromagnetic", "kind_of_order_is_decided_in_this_method": false}, "notes_on_the_results": {"notes": ["The remaining notes are on the crystal's structure and ground state.", "The crystal's relaxation began in space group P-3m1 with 15 atoms in the primitive cell, and didn't keep that symmetry.", "The magnetic order is undecided, since the lowest states are too close to rank with confidence."]}, "run_times": {"this_property": ["Our DFT code, r²SCAN+U single point with Bader charges (15 atoms, 144 k-points, spin-polarised): 99 s on 4 vCPUs (Intel Xeon)."]}}